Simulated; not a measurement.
{"film": "amorphous Ga–Zn oxide (Ga:Zn = 1:2)", "defect": "one added H", "series": "Added H atoms in amorphous Ga–Zn oxide (Ga:Zn = 1:2), from site to site", "method": "Plane-wave PAW DFT in our DFT code, at the one k-point (¼, ¼, ¼) and at the film's own fixed lattice. r²SCAN found the structures, with the middle of a smooth cutoff at 330 eV in the searches and then at 540 eV. HSE06, DD-PBE0 and HISS are single points at those structures, at 510 eV. DD-PBE0 has 1/ε∞ = 0.302 of exact exchange, by the film's calculated ε∞, and HISS is a double range-separated hybrid. An even number of electrons was relaxed without spin, and then tested for a lower magnetic state in r²SCAN, but in the hybrids only at saddles with a narrow gap. \"HSE06, relaxed\" is no single point, but has each structure converged again in HSE06. At each charge DFT relaxed starting structures about the site, and for a full shell that stayed there a learned potential proposed more. The lowest form at the site was taken, which needn't be the lowest in the cell. Where hops were searched, it then settled, step by step, into any lower minimum that it reaches with its electrons kept, either over less than 0.2 eV or, if that minimum is no hop away, by a way no higher than its lowest hop. Values are for the settled form unless they say otherwise. H was searched throughout one sphere, of radius 3.5 Å about an O, so its forms lie at different places. At +1 it's a hydroxyl. At −1 it was searched as H⁻ on metal, and separately as a hydroxyl beside two electrons that metals trap within 4.2 Å of the H, and a level takes the lower of those in each method unless it says otherwise. That second search mostly began by drawing two metals together as the O between them made way. It had no learned potential, hops or settling, so how fast its form arises is unknown, and charge 0 wasn't started from it. A formation energy has the Fermi level at the conduction edge, counts O from ½O₂ and H from ½H₂ at rest, and has Kumagai and Oba's correction for a charge's images. A level (q/q′) is the Fermi level at which those charges tie. Levels are counted from the same method's conduction edge in the perfect cell, with its atoms at rest, so a negative one is in the gap and a positive one in the band. That edge is at Γ, from a 2×2×2 mesh. Electrons that spread over more than a quarter of the atoms are the band's, and give no value. Atoms' shares and charges, lengths and harmonic wavenumbers are r²SCAN's. A free energy adds the ideal gas and three modes for each atom that comes or goes, and no other change in the film's vibrations or edges. To see whether the glass itself had relaxed, each full shell's form was undone, with any missing O put back in the best of up to 25 holes. A form one hop away wasn't, and may include such a gain. It's the end of one of the lowest few hops, and others may end lower. In, Ga and Zn count as bonded to O within 2.65, 2.35 and 2.5 Å, and to H within 2.45, 2.2 and 2.25. A bond to O is broken or made if it passes that by 0.15 Å on both sides. Coordinates are in Å from the O, the vacant site, the H or the middle of two H.", "film's_making": "The film is modelled by 7 cubic, periodic and stoichiometric cells of 156 atoms, with no surface and no hydrogen of their own. A learned potential cooled each from a melt, at 30 K/ps from 1,900 to 700 K, at no pressure. Most compositions were cooled more slowly, but those like this one then tend to crystallise. 1 more of this film's cells was dropped for beginning to crystallise. r²SCAN relaxed the cells to zero pressure, though a cube keeps a shear stress of about 1 GPa, and aged them: it put a vacancy (neutral, and +2) or a proton at each O, or a hydride beside each metal atom, relaxed, undid that and relaxed again, and kept any form that was over 0.04 eV lower with no O–O or metal–metal bond. A wider search can still find lower ones. A sputtered or ALD film isn't made so, and its structure may differ.", "known_errors": "At 34 sites r²SCAN's search was repeated with twice the effort and another seed. Of their 60 forms, 49 kept their energy within 0.05 eV. Seven came out lower, by up to 0.4 eV (about 30% of r²SCAN's gap), and four higher, by up to 0.75. Forms in five compositions were relaxed again in cells eight times as large, in r²SCAN at the lower cutoff and with no new search. Some bare vacancies then gave their electrons to the band, and fell by 0.4 to 1.5 eV (30% of r²SCAN's gap or more), so the small cell can hold forms that a film wouldn't. They were all three neutral ones whose filled level lay within 0.3 eV of the conduction edge, three of 13 from there to 0.7, and seven of nine at +1 within 0.6, but none of 13 deeper forms. With electrons kept at the defect, 39 levels moved by 0.05 eV (root mean square; 4% of that gap), and 81 formation energies by 0.06, but 20 others, in which more than five atoms move over 0.5 Å, by 0.18 (15%). At the same structures, 16 r²SCAN levels differed in VASP by 0.04 eV, and 40 formation energies by 0.07 (root mean squares; 3 and 5% of the gap). From each method's conduction edge, 29 levels lay on average 0.57 eV higher in r²SCAN than in the RPA with G₀W₀'s edge, and 0.40 higher in HSE06 (19 and 14% of G₀W₀'s gap). DD-PBE0's and HISS's differed from the RPA's by 2 and 5% of it (root mean squares), though their gaps are 17% wider. Those tests were made before the hydroxyl was searched at −1. With about twice the starts its energy stayed within 0.05 eV at 17 of 24 sites, fell at six, by up to 0.3 eV (about 25% of r²SCAN's gap), and rose at one, by 0.4. A site then also starts from the whole cell's other minima, which lowered about one in eight, by a median of 0.3 eV and up to 1.2. Others may be missed by as much. In cells eight times as large, 20 forms with two electrons trapped beside one H were relaxed again too. Five of the nine whose filled level lay over r²SCAN's conduction edge or within 0.3 eV of it gave them to the band, but none of 11 deeper ones. With their electrons kept, their levels moved by 0.05 eV (root mean square; 3% of r²SCAN's gap). With the hydroxyl, 13 r²SCAN levels differed in VASP by 0.02 eV (2% of the gap), and 11 lay on average 0.57 eV over the RPA's, HSE06's 0.36 over, DD-PBE0's 0.04 under and HISS's 0.06 over (19, 12, 1 and 2% of G₀W₀'s gap). The correction for images puts its whole charge at the H, which by a model of two point charges lowers its level by about 0.02 eV.", "lab_check": "We found no measured thermodynamic level or formation energy of this defect in an amorphous film, so those and their trends with composition are unchecked. r²SCAN and HSE06 make H a shallow donor in crystalline ZnO, In₂O₃ and β-Ga₂O₃, as H or muonium is observed to be, while DD-PBE0 and HISS put its (+1/−1) level 0.3 eV under β-Ga₂O₃'s conduction edge. In dense amorphous InGaZnO₄ each method makes the lowest H⁺ stabler than the lowest H⁻ up to the conduction edge, in all eight cells, and in HSE06 no neutral atom was stable at any of 58 sites, as measured carriers and muons imply. A hydroxyl beside two trapped electrons, which was searched after that check, is stabler than the cell's lowest H⁺ at the edge in one of them in DD-PBE0 and HISS, and in none in r²SCAN or HSE06. With no bar set, H⁻'s filled level there (at the 50 or so sites where it stood out from the valence band) was on average 27% shallower in HSE06 than a measured state that grows with H but may be OH's, and 3 to 6% deeper in HISS and DD-PBE0. Five of hydrogen's harmonic wavenumbers in crystalline ZnO and In₂O₃ were 5.3% from measured ones in r²SCAN (root mean square, with the stretches' anharmonicity taken out), which just misses our bar of 5%. HSE06's gap of amorphous InGaZnO₄ is 21% under measured ones, and DD-PBE0's and HISS's are 8 to 9% over.", "cell": {"atoms": "Ga24 Zn48 O84", "side_Å": 12.54, "film's_density_g/cm³": 5.14}, "site": "cell 6, site 147, an O that was chosen at random, apart from its cell's others, but its defect then led to a lower form of the cell, in which it needn't be a typical one", "cell's_gap_eV": {"r²SCAN": 1.61, "HSE06": 2.84, "DD-PBE0": 4.06, "HISS": 3.74, "HSE06, relaxed": 2.85}, "calculated_static_permittivity_in_the_correction": 10.6, "charges": [{"charge": "+1", "starting_structures": "55, of which 13 went to another place or bonding", "hydrogen_is": "a hydroxyl", "hydrogen": [{"nearest_O_Å": 1.037, "next_O_Å": 1.5, "between_those_O_Å": 2.53, "nearest_O's_metals": "Ga at 1.88 Å (4 O), Zn at 1.98 Å (4 O)", "Bader_charge_e": 0.63}], "from_the_chosen_site_Å": 2.57, "film's_change": {"furthest_move": "O by 0.55 Å", "move_over_0.5_Å": "1 O", "bonds_broken": "1 Zn–O"}, "atoms_within_3.5_Å_xyz": "H 0.00 0.00 0.00; O 0.19 0.68 0.76; O -0.15 -1.06 -1.05; Ga 1.61 1.61 -0.03; Zn -0.54 -0.23 2.35; Ga 0.00 -2.43 0.14; Ga -1.58 -0.57 -2.01; Zn -2.20 1.49 0.55; O -2.14 1.02 -1.33; O -0.59 -2.07 1.81; O 2.69 0.71 -1.26; O 1.80 -2.64 -0.17; O 0.74 3.01 -0.90; O -2.51 0.31 2.10", "H's_wavenumbers_cm⁻¹": [2368, 1389, 1104], "formation_energy_eV": {"r²SCAN": -0.44, "HSE06": -0.19, "DD-PBE0": 0.3, "HISS": 0.14, "HSE06, relaxed": -0.18}, "of_which_the_images'_correction_in_r²SCAN_eV": 0.14, "to_add_for_a_free_energy_eV": {"for its H, against 0.05 bar of H₂": {"100 °C": 0.42, "250 °C": 0.55}}}, {"charge": "0", "searched_without": "any start from the hydroxyl beside trapped electrons, which with one electron may be a form too, and the lowest", "starting_structures": "2, of which 1 gave electrons to the conduction band", "hydrogen_is": "H on metal", "hydrogen": [{"nearest_O_Å": 2.458, "its_metals": "Zn at 1.78 Å (4 O), Zn at 1.81 Å (3 O), Zn at 1.98 Å (4 O)", "Bader_charge_e": -0.28}], "from_the_chosen_site_Å": 2.74, "film's_change": {"furthest_move": "O by 0.92 Å", "move_over_0.5_Å": "1 O", "bonds_broken": "1 Zn–O"}, "formation_energy_eV": {"r²SCAN": 1.96, "HSE06": 2.47, "DD-PBE0": 2.6, "HISS": 2.77}}, {"charge": "−1", "searched_as": "H⁻ on metal", "starting_structures": "45, of which 10 went to another place or bonding and 6 gave electrons to the conduction band", "hydrogen_is": "H on metal", "hydrogen": [{"nearest_O_Å": 2.58, "its_metals": "Zn at 1.64 Å (4 O), Zn at 1.66 Å (3 O)", "Bader_charge_e": -0.46}], "from_the_chosen_site_Å": 2.99, "film's_change": {"furthest_move": "O by 1.36 Å", "move_over_0.5_Å": "1 O", "bonds_broken": "1 Zn–O", "bonds_made": "1 Zn–O"}, "atoms_within_3.5_Å_xyz": "H 0.00 0.00 0.00; Zn 0.57 -1.44 -0.55; Zn -0.63 1.30 -0.82; Zn -0.17 1.00 2.05; Zn -2.29 -0.80 0.42; O -1.41 -0.45 2.11; O 2.53 -0.68 -0.24; O 0.74 -2.18 1.32; O 1.02 2.03 -1.37; O -2.47 0.78 -0.79; O -0.62 2.52 0.85; O -1.56 -2.07 -0.90; Ga 2.22 -1.03 1.58; O 1.68 0.50 2.39; Zn 2.79 1.17 -0.86; Zn -0.89 -1.67 -2.66; O 1.04 -2.27 -2.27", "H's_wavenumbers_cm⁻¹": [1796, 906, 677], "highest_filled_Kohn–Sham_level_with_over_8%_on_H,_where_near_or_over_the_valence_edge_eV": {"r²SCAN": -1.09, "HSE06": -2.18, "DD-PBE0": -3.35, "HISS": -2.97, "HSE06, relaxed": -2.17}, "formation_energy_eV": {"r²SCAN": 0.81, "HSE06": 0.66, "DD-PBE0": 0.18, "HISS": 0.41, "HSE06, relaxed": 0.64}, "of_which_the_images'_correction_in_r²SCAN_eV": 0.13, "to_add_for_a_free_energy_eV": {"for its H, against 0.05 bar of H₂": {"100 °C": 0.33, "250 °C": 0.45}}}, {"charge": "−1", "searched_as": "a hydroxyl beside two trapped electrons", "starting_structures": "90, of which 19 gave electrons to the conduction band, 7 went to another place or bonding and 1 trapped their charge elsewhere in the film. The structure given was relaxed from a minimum of another search in this cell", "hydrogen_is": "a hydroxyl", "hydrogen": [{"nearest_O_Å": 0.97, "next_O_Å": 2.2, "between_those_O_Å": 3.12, "nearest_O's_metals": "Zn at 2.08 Å (5 O), Zn at 2.08 Å (3 O), Zn at 2.14 Å (5 O)", "Bader_charge_e": 0.53}], "trapped_electrons": {"of_the_highest_filled_level": "Zn with 3 O has 26% (and gains 0.54 e), Zn with 3 O has 25% (and gains 0.53 e)", "closest_of_those_metals": "Zn–Zn at 2.35 Å, against 3.14 in the perfect film"}, "from_the_chosen_site_Å": 2.32, "film's_change": {"furthest_move": "O by 1.42 Å", "move_over_0.5_Å": "9 O, 7 Zn and 1 Ga", "bonds_broken": "1 Ga–O and 9 Zn–O", "bonds_made": "1 Ga–O and 7 Zn–O"}, "atoms_within_3.5_Å_xyz": "H 0.00 0.00 0.00; O -0.03 -0.19 -0.95; O 0.63 -0.19 2.10; Zn -1.31 0.34 1.79; O -1.42 1.80 0.50; Zn 2.10 0.05 -1.08; Zn -0.04 -2.26 -0.80; Zn -1.64 0.98 -1.55; O 1.94 -1.74 -0.25; Zn 0.36 2.57 0.47; Ga 1.37 -1.75 1.50; O 2.11 2.08 -0.32; O -2.26 -1.27 1.77; O -0.04 -2.92 1.16; O -3.24 -0.06 -1.09; Zn -3.10 -1.61 0.05", "H's_wavenumbers_cm⁻¹": [3628, 845, 772], "trapped_electrons'_Kohn–Sham_level_eV": {"r²SCAN": -0.37, "HSE06": -0.95, "DD-PBE0": -1.96, "HISS": -1.38, "HSE06, relaxed": -1.0}, "formation_energy_eV": {"r²SCAN": 0.58, "HSE06": 0.43, "DD-PBE0": 0.0, "HISS": 0.3, "HSE06, relaxed": 0.4}, "of_which_the_images'_correction_in_r²SCAN_eV": 0.05, "relaxed_at_+1,_in_r²SCAN_at_the_lower_cutoff": {"over_the_form_given_at_+1_eV": 0.33, "film's_furthest_atom_from_its_first_place_Å": 1.36}}], "level_(+1/−1)_from_the_conduction_edge_eV": {"r²SCAN": 0.51, "HSE06": 0.31, "DD-PBE0": -0.15, "HISS": 0.08, "HSE06, relaxed": 0.29}, "that_level_with_each_form_at_−1_eV": {"searched as H⁻ on metal": {"r²SCAN": 0.62, "HSE06": 0.43, "DD-PBE0": -0.06, "HISS": 0.13, "HSE06, relaxed": 0.41}, "searched as a hydroxyl beside two trapped electrons": {"r²SCAN": 0.51, "HSE06": 0.31, "DD-PBE0": -0.15, "HISS": 0.08, "HSE06, relaxed": 0.29}}, "stable_charge_at_the_conduction_edge,_before_any_hop": {"r²SCAN": "+1", "HSE06": "+1", "DD-PBE0": "−1", "HISS": "+1", "HSE06, relaxed": "+1"}, "those_methods_agree_on_it": false, "notes": ["Adding this defect and undoing it lowered the cell by 0.14 eV in r²SCAN, so the search began again from the lower cell, in which the chosen O may have moved, and all values are counted from that.", "At charge 0, in relaxed HSE06, the electrons lie in the conduction band, so there is no value.", "At charge 0, the program warns of gap_may_close in relaxed HSE06.", "At charge 0, relaxing in HSE06 led to another structure, with a move of 2.2 Å, so that has no value.", "In the second form at −1, the film doesn't go back once the defect is undone, but in r²SCAN stays 1.05 eV over where it began."], "note_on_the_runs": "A run of rough relaxations has up to four, with the time of all and the steps of the longest.", "run_times": ["rough r²SCAN relaxations of a search, in our DFT code, 62 runs (156 to 157 atoms): 56 to 1,629 s each on 4 vCPUs (AMD EPYC, AMD EPYC 9755, Intel Xeon).", "relaxations with a learned potential, and not DFT, 4 runs (157 atoms): 6 to 8 s each on one shared H100.", "r²SCAN relaxation and single point, in our DFT code, 4 runs (156 to 157 atoms): 200 to 556 s each on 8 vCPUs (AMD EPYC 9755, Intel Xeon).", "r²SCAN relaxation and single point, in our DFT code, 4 runs (156 to 157 atoms): 12 to 26 s each on one H100.", "single points in HSE06, DD-PBE0, HISS, with the search for lower states, in our DFT code, 5 runs (156 to 157 atoms): 34 to 158 s each on one H100.", "HSE06 relaxation and single point, in our DFT code, 5 runs (156 to 157 atoms): 19 to 84 s each on one H100.", "r²SCAN force constants by finite differences, in our DFT code, 3 runs (157 atoms): 243 to 731 s each on 8 vCPUs (AMD EPYC, AMD EPYC 9755).", "rough r²SCAN relaxations of a search, in our DFT code, 24 runs (157 atoms): 12 to 56 s each on one H100.", "the molecule H₂ in each method, in our DFT code (2 atoms): 42 s on one H200.", "single points in r²SCAN, HSE06, DD-PBE0, HISS, with the search for lower states, in our DFT code (156 atoms): 115 s on one H100.", "single points in HSE06, with the search for lower states, in our DFT code (156 atoms): 43 s on one H100."]}